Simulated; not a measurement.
{"formula": "Ba2YV2F11", "space_group": "P3_2", "property": "orbital make-up of the electronic states", "method": {"name": "r²SCAN+U (U = 1 eV on V), with Löwdin's projections of the states", "program": "our DFT code", "known_error": "In our tests on eleven compounds of Cr to Ni, VASP's U, which acts on other orbitals than our DFT code's, gave the d states 1 to 9 points more of the valence edge, in one made the lowest empty state another band's, and moved the d states' centre up by up to 0.4 eV and the anion's p down by up to 0.6 in the five where those were compared, while another choice of orbitals often changes a share by 10 to 60% of itself."}, "notes": ["Our DFT code projects the states on free atoms' orbitals, made orthogonal by Löwdin's method, and our own script averages over energy, so counts and shares are approximate.", "A shell's centre is the mean energy of the middle 80% of its filled states, over all its element's atoms, and its marks are the means around their 10% and 90% points. Its count includes its share of the bonds, so a formally empty shell has one too.", "What a shell has below the lowest energy that is counted, as in the 2s bands of N, O and F, is left out, so its count can be short.", "Energies are from the valence-band top, and states are counted down to −12 eV, or −17 for Ba 5p. A shell may have gaps between its marks, so its centre is a mean and needn't be a level. Weight in a distant band can pull a mark far out, and the centre too.", "The U lowers the filled states of the shell that it acts on and raises the empty ones, so these figures depend on its size.", "The shares of the highest filled and the lowest empty state are means over any states that are degenerate with them. Those within 0.3 eV can differ, since a flatter band nearby can outweigh that state.", "The empty d shell of Ba is projected on for the shares, and not for the counts.", "The d shells of Ba and Y are wide enough to take in part of the neighbours' states, so their weight in the filled states can be too high.", "These states are calculated without spin–orbit coupling, which would split Ba 5p.", "The remaining notes are on the crystal's structure and ground state.", "In our tests on five chlorides and bromides, the gap in r²SCAN with a U was up to 1.5 eV too narrow. We have tested no fluoride, whose gap may be several eV too narrow.", "r²SCAN+U can choose the wrong magnetic order, or give one to a crystal that really has none."], "caution": "Some of these results are doubtful; see the notes after them.", "structure": {"cell": {"a": 7.802, "c": 13.522}, "sites": [["Ba", "3a", 0.0085, 0.1254, 0], ["Ba", "3a", 0.5079, 0.224, 0.79], ["Y", "3a", 0.2258, 0.5594, 0.223], ["V", "3a", 0.0549, 0.4293, 0.7356], ["V", "3a", 0.3277, 0.2807, 0.5658], ["F", "3a", 0.0299, 0.4159, 0.1039], ["F", "3a", 0.0439, 0.1449, 0.5076], ["F", "3a", 0.0576, 0.4965, 0.5856], ["F", "3a", 0.0716, 0.79, 0.0371], ["F", "3a", 0.1121, 0.5102, 0.8875], ["F", "3a", 0.2362, -0.0204, 0.6122], ["F", "3a", 0.2839, 0.5991, 0.3951], ["F", "3a", 0.3249, 0.1723, 0.1117], ["F", "3a", 0.3591, 0.369, 0.9268], ["F", "3a", 0.4326, 0.3257, 0.4225], ["F", "3a", 0.6019, 0.3427, 0.6087]], "relaxed_in": "r²SCAN+U (U = 1 eV on V)", "starting_structure": "a calculated one from the Materials Project"}, "values": {"filled_shells": {"Ba 5p": {"electrons_per_atom": 5.9, "centre_eV": -12.96, "lower_mark_eV": -13.2, "upper_mark_eV": -11.7}, "Y 4d": {"electrons_per_atom": 1.0, "centre_eV": -7.02, "lower_mark_eV": -7.7, "upper_mark_eV": -5.7}, "V 3d": {"electrons_per_atom": 3.4, "centre_eV": -0.99, "lower_mark_eV": -6.5, "upper_mark_eV": 0.0}, "F 2p": {"electrons_per_atom": 5.6, "centre_eV": -6.04, "lower_mark_eV": -7.4, "upper_mark_eV": -4.9}}, "shares_within_0.3_eV_of_the_valence_band_top_percent": {"V 3d": 90, "F 2p": 9, "the rest": 1}, "shares_within_0.3_eV_of_the_conduction_band_bottom_percent": {"Y 4d": 15, "V 3d": 13, "Ba 5d": 10, "F 2p": 3, "the rest": 59}, "shares_of_the_highest_filled_state_percent": {"V 3d": 89, "F 2p": 10, "the rest": 1}, "shares_of_the_lowest_empty_state_percent": {"Y 4d": 10, "Ba 5d": 8, "V 3d": 8, "F 2p": 1, "the rest": 73}}, "ground_state": {"method": "r²SCAN+U", "program": "our DFT code", "energy_above_hull_meV_per_atom": 83, "magnetic_order": "ferrimagnetic"}, "notes_on_the_results": {"notes": ["The highest energy at which Ba 5p holds most of the states is −12.66 eV, and the next band begins 4.75 eV above that.", "The rest of the states lies in shells that aren't named, such as most elements' outer s, or in no orbital, as between the atoms. At the conduction-band bottom it is so large that the named shells are a poor description. Most metals' empty p shells aren't projected on, so their neighbours' counts and shares take in part of that weight.", "The remaining notes are on the crystal's structure and ground state.", "The crystal's relaxation moved far from the starting structure.", "Its opposed V moments are equal, as in an antiferromagnet, and it counts as ferrimagnetic only because no symmetry relates their sites."]}, "run_times": {"this_property": ["Our DFT code, r²SCAN+U single point with density of states, 2 runs (48 atoms, 48 k-points, 256-point k-mesh for the density of states, spin-polarised): 32 to 38 min each on 16 vCPUs (Intel Xeon).", "Of these, the runs added for the analysis of the shells (methods run: r²SCAN+U) used 10 vCPU-hours.", "Of these, the runs added for the analysis of the band edges (methods run: r²SCAN+U) used 8.5 vCPU-hours.", "A calculation may also rest on runs that weren't added for it."]}}